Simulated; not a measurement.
{"formula": "LaPt2Sn2", "space_group": "P2_1/m", "property": "electric field gradients and quadrupole couplings", "method": {"name": "r²SCAN", "program": "dft", "known_error": "These runs use's own PAW data, which differ from the ground state's."}, "notes": ["The gradients are for atoms at rest. Vzz is the tensor's principal value of largest size. A coupling is the size of eQVzz/h, for the isotope's tabulated quadrupole moment Q (Stone, IAEA, INDC(NDS)-0833, 2021). A site's number counts its element's sites in the structure's order.", "Spin–orbit coupling is left out, which can move the gradients at and beside Pt and Sn. In our tests it moved some heavy elements' by next to nothing, and Bi's in Bi₂Se₃ by over half."], "caution": "Some of these results are doubtful; see the notes after them.", "values": {"sites": {"La": {"Vzz_1e21_V_per_m2": 4.63, "asymmetry": 0.62, "isotope": "139La", "quadrupole_coupling_size_MHz": 23.1, "highest_NQR_line_MHz": 4.74}, "Pt1": {"Vzz_1e21_V_per_m2": 2.77, "asymmetry": 0.15, "Vzz_axis": "along a"}, "Pt2": {"Vzz_1e21_V_per_m2": -9.41, "asymmetry": 0.65, "Vzz_axis": "along b"}, "Sn1": {"Vzz_1e21_V_per_m2": 3.02, "asymmetry": 0.52}, "Sn2": {"Vzz_1e21_V_per_m2": -10.6, "asymmetry": 0.24}}}, "structure": {"cell": {"a": 4.699, "b": 4.646, "c": 10.449, "beta": 92.12}, "sites": [["La", "2e", 0.2315, 0.25, 0.2444], ["Pt", "2e", 0.2601, 0.25, 0.6268], ["Pt", "2e", 0.812, 0.25, 0.0039], ["Sn", "2e", 0.3002, 0.25, 0.8785], ["Sn", "2e", 0.7502, 0.25, 0.5004]], "relaxed_in": "r²SCAN", "starting_structure": "a calculated one from the Alexandria database"}, "ground_state": {"method": "r²SCAN", "program": "dft", "energy_above_hull_meV_per_atom": 0, "magnetic_order": "none"}, "notes_on_the_results": {"notes": ["By Löwdin's projections in the DFT code, Pt1's d orbitals hold 9.06 electrons, and dxy + dx²−y² − (dxz + dyz)/2 − dz² is +0.04, with z along the axis of Vzz; Pt2's d orbitals hold 9.08 electrons, and dxy + dx²−y² − (dxz + dyz)/2 − dz² is +0.01, with z along the axis of Vzz. These counts move charge from anions to cations, so they compare only between sites with like neighbours, and to about 0.03 electron. A positive imbalance makes Vzz more positive, but uneven p orbitals, which aren't counted, often outweigh it.", "The gradient at Pt1 and Pt2 is what is left of large parts that cancel.", "At La, Sn1 and Sn2, a coarser mesh of k-points may change the gradient by up to a quarter, or by 0.04 × 10²¹ V/m² where it is small.", "We haven't compared a gradient at Pt1 and Pt2 with measurement, so the known error doesn't cover it."]}, "run_times": {"this_property": ["r²SCAN single point with electric field gradients (10 atoms, 1,728 k-points): 1.7 min on 16 vCPUs (Intel Xeon).", "r²SCAN single point with electric field gradients on a coarser k-mesh as a check (10 atoms, 864 k-points): 86 s on 4 vCPUs (Intel Xeon).", "r²SCAN single point (10 atoms, 384 k-points): 18 s on 16 vCPUs (AMD EPYC).", "Together these used 37 vCPU-minutes."]}}